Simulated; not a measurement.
{"formula": "Nb2GeC", "space_group": "P6_3/mmc", "property": "plasma frequency and Fermi velocity", "method": {"name": "r²SCAN", "program": "The DFT code and BoltzTraP2 26.3.1", "known_error": "In our tests on 28 metals, its plasma frequencies missed the measured ones by 13% in the median and were mostly too high, most of all in the magnets Fe and FeSn, at 1.7 and 2.6 times the measured."}, "notes": ["BoltzTraP2 interpolated the bands from 176 irreducible k-points. The sums over the Fermi surface are at 300 K, without spin–orbit coupling. The plasma frequency is Drude's, unscreened. All electrons are taken to have one mean free path λ, which isn't calculated. Correlations that make electrons heavier are left out."], "structure": {"cell": {"a": 3.265, "c": 12.437}, "sites": [["Nb", "4f", "1/3", "2/3", 0.5934], ["Ge", "2c", "1/3", "2/3", 0.25], ["C", "2a", 0, 0, 0]], "relaxed_in": "r²SCAN", "starting_structure": "a calculated one from the Materials Project"}, "values": {"plasma_frequency_eV": 4.63, "rms_fermi_velocity_1e5_m_per_s": 6.03, "resistivity_times_mean_free_path_1e-16_ohm_m2": 14.8, "lowest_plasma_frequency_eV": 4.33, "highest_plasma_frequency_eV": 5.16, "resistivity_times_mean_free_path_along_best_axis_1e-16_ohm_m2": 12.1, "resistivity_times_mean_free_path_along_worst_axis_1e-16_ohm_m2": 16.7}, "ground_state": {"method": "r²SCAN", "program": "dft", "energy_above_hull_meV_per_atom": 0, "magnetic_order": "none"}, "notes_on_the_results": {"notes": ["The plasma frequency is 4.33 eV in the ab plane and 5.16 along c, with a root mean square of 4.63. On their own k-mesh, these sums have 0.32 states per eV and atom at the Fermi level.", "The resistivity times λ is 16.7 × 10⁻¹⁶ Ω m² in the ab plane and 12.1 along c, with a harmonic mean of 14.8."]}, "run_times": {"this_property": ["r²SCAN single point with band energies, 2 runs (8 atoms, 576 k-points): 17 s (bands at 72 k-points) and 23 s (bands at 176 k-points) on 4 vCPUs (AMD EPYC).", "r²SCAN single point with band energies (8 atoms, 576 k-points, bands at 320 k-points): 11 s on 16 vCPUs (AMD EPYC).", "BoltzTraP2, band interpolation and Boltzmann transport, 2 runs (8 atoms, 6 bands): 9 s (72 irreducible k-points) and 9 s (176 irreducible k-points) on 4 vCPUs (Intel Xeon).", "Together these used 6.8 vCPU-minutes."]}}